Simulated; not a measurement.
{"material": "amorphous Y₀.₆Zr₀.₄O₁.₇ on Si", "family": "amorphous insulators on silicon, germanium and other cubic channels", "design": {"channel": "Si", "host": "Y", "guest": "Zr", "share": 0.4, "nitrogen": 0}, "what": "one periodic stack of amorphous Y₀.₆Zr₀.₄O₁.₇ and Si(001), with two interfaces", "formula": "Y24Zr16O84Si88", "method": "A stack is periodic, with two abrupt interfaces on Si(001), and has no native oxide, interlayer, hydrogen or fixed charge. The insulator has just enough extra anions to take the electrons of the faces' cut bonds. The insulator was melted and quenched between the faces by the learned potential PET-MAD, with every mass set to 25 u, under restraints that keep the channel whole, its back bonds free of anions, the anions apart and the film unpolarised. Then r²SCAN relaxed it for up to about eight steps at one k-point, with the channel's inner planes held, and lined up the two sides by the potentials at their atoms. The insulator's edges are medians over 6 cells of the glass alone, which PET-MAD quenched and r²SCAN relaxed. They are from PBE0 with 1/ε∞ of exact exchange, in one snapshot of PET-MAD's zero-point and 300 K vibrations. The channel's edges are HSE06's at r²SCAN's lattice, with the valence edge raised as spin–orbit coupling raises r²SCAN's. The code is our DFT code, but for the channel's lattice and spin–orbit shift and the glass's ε∞, which are VASP's.", "check_against_measurements": {"summary": "This method failed its check, against internal photoemission from one group on 12 channels and photoemission from seven groups on silicon. Between channels, a change in the insulator's conduction edge over the channel's valence edge was 0.68 eV off (root mean square), where 0.5 was allowed and predicting no change gives 0.70. A change of insulator was 0.69 eV off for electrons, against 0.64, and 0.87 for holes, against 0.92. Without silica, both were about twice as far off as predicting no change. Against internal photoemission, the conduction edges of insulators other than silica lay 0.5 eV too low on silicon, on average, and 0.5 eV too high on germanium. Barriers for holes were 0.7 eV too high on average, and Al₂O₃'s and HfO₂'s on silicon 0.9 to 2.3 eV too high. Nine of the alloy channels weren't compared, SiGe among them. The channel's gap, which the barrier for electrons subtracts, is unchecked, as are the density, the permittivity and the bonds.", "properties": {}}, "caveats": ["The potential feels no long-range field, and it sets where the ions near the interface end up, and so the interface's dipole. Melting eight pairs again in r²SCAN moved their mean barriers by up to 0.7 eV, and the standard errors leave that out.", "A stack has a gap if r²SCAN gives it over 0.3 eV at its one k-point. The others are averaged in, and the mean is unsound if they are the majority.", "By our own rule, a cell is partly crystallised if its cations' strongest Bragg peak is over half a perfect crystal's. Glassy ones have 0.15 to 0.4 of it, and some lie between.", "The hybrid's gaps of these glasses can miss those of real films by about 2 eV either way. Silica's is 9.9 eV against a measured 8.9 (Afanas'ev and Stesmans, 2000)."], "against_photoemission": "This very pair wasn't compared. In the check's Y₂O₃ on Si, the insulator's conduction edge over the channel's valence edge is 0.13 eV below the median of 2 series of measurements (whose values span 0.4 eV), and the barrier for holes is 0.14 eV below the median of 2 series of measurements (whose values span 0.8 eV). This design may miss by another amount.", "this_stack": {"electron_barrier_ev": 2.164, "hole_barrier_ev": 2.551, "r2scan_gap_at_one_k_point_ev": 1.061}, "mean_of_all_stacks": {"electron_barrier_ev": 1.809, "hole_barrier_ev": 2.905, "percent_with_a_gap": 90.0}, "partly_crystallised": false, "strongest_bragg_peak_of_the_cations": 0.317, "mean_atom_of_the_channel_faces": {"bonds_to_insulator_anions": 2.0, "bonds_to_insulator_cations": 0.0, "bonds_along_the_face": 0.0, "share_with_under_four_bonds": 0.0}, "largest_force_left_ev_angstrom": 0.096, "quench_ps": 13.8, "structure_from_learned_potential": {"lattice_angstrom": [[10.88, 0.0, 0.0], [0.0, 10.88, 0.0], [0.0, 0.0, 30.496]], "sites_fractional": [["Si", 0.9736, 0.9753, 0.4478], ["Si", 0.2704, 0.2661, 0.4445], ["Si", 0.0077, 0.5198, 0.447], ["Si", 0.2254, 0.731, 0.4533], ["Si", 0.5193, 0.0136, 0.4449], ["Si", 0.7221, 0.2294, 0.4497], ["Si", 0.4708, 0.4856, 0.4505], ["Si", 0.7613, 0.7703, 0.4491], ["Si", 0.1208, 0.3754, 0.4039], ["Si", 0.3777, 0.1247, 0.4008], ["Si", 0.122, 0.8715, 0.4047], ["Si", 0.3673, 0.627, 0.4051], ["Si", 0.6174, 0.3754, 0.4054], ["Si", 0.87, 0.125, 0.4048], ["Si", 0.6258, 0.8735, 0.401], ["Si", 0.8691, 0.6284, 0.4028], ["Si", 0.9975, 0.248, 0.359], ["Si", 0.2472, 0.9973, 0.3586], ["Si", 0.9991, 0.7492, 0.3574], ["Si", 0.2478, 0.4999, 0.3581], ["Si", 0.5007, 0.252, 0.3567], ["Si", 0.75, 0.001, 0.357], ["Si", 0.4966, 0.7473, 0.3585], ["Si", 0.7461, 0.4983, 0.359], ["Si", 0.125, 0.125, 0.3122], ["Si", 0.375, 0.375, 0.3122], ["Si", 0.125, 0.625, 0.3122], ["Si", 0.375, 0.875, 0.3122], ["Si", 0.625, 0.125, 0.3122], ["Si", 0.875, 0.375, 0.3122], ["Si", 0.625, 0.625, 0.3122], ["Si", 0.875, 0.875, 0.3122], ["Si", 0.0, 0.0, 0.2676], ["Si", 0.25, 0.25, 0.2676], ["Si", 0.0, 0.5, 0.2676], ["Si", 0.25, 0.75, 0.2676], ["Si", 0.5, 0.0, 0.2676], ["Si", 0.75, 0.25, 0.2676], ["Si", 0.5, 0.5, 0.2676], ["Si", 0.75, 0.75, 0.2676], ["Si", 0.125, 0.375, 0.223], ["Si", 0.375, 0.125, 0.223], ["Si", 0.125, 0.875, 0.223], ["Si", 0.375, 0.625, 0.223], ["Si", 0.625, 0.375, 0.223], ["Si", 0.875, 0.125, 0.223], ["Si", 0.625, 0.875, 0.223], ["Si", 0.875, 0.625, 0.223], ["Si", 0.0, 0.25, 0.1784], ["Si", 0.25, 0.0, 0.1784], ["Si", 0.0, 0.75, 0.1784], ["Si", 0.25, 0.5, 0.1784], ["Si", 0.5, 0.25, 0.1784], ["Si", 0.75, 0.0, 0.1784], ["Si", 0.5, 0.75, 0.1784], ["Si", 0.75, 0.5, 0.1784], ["Si", 0.125, 0.125, 0.1338], ["Si", 0.375, 0.375, 0.1338], ["Si", 0.125, 0.625, 0.1338], ["Si", 0.375, 0.875, 0.1338], ["Si", 0.625, 0.125, 0.1338], ["Si", 0.875, 0.375, 0.1338], ["Si", 0.625, 0.625, 0.1338], ["Si", 0.875, 0.875, 0.1338], ["Si", 0.9948, 0.0048, 0.0901], ["Si", 0.2554, 0.2464, 0.0885], ["Si", 0.0018, 0.4989, 0.0884], ["Si", 0.2513, 0.7487, 0.0895], ["Si", 0.5032, 0.9981, 0.0869], ["Si", 0.7509, 0.247, 0.0877], ["Si", 0.5012, 0.5002, 0.0896], ["Si", 0.7564, 0.7447, 0.0891], ["Si", 0.1227, 0.368, 0.0451], ["Si", 0.386, 0.1285, 0.0407], ["Si", 0.1232, 0.8786, 0.0492], ["Si", 0.3786, 0.627, 0.0439], ["Si", 0.6271, 0.3763, 0.0451], ["Si", 0.874, 0.1235, 0.0408], ["Si", 0.6325, 0.8677, 0.0444], ["Si", 0.8879, 0.6282, 0.0419], ["Si", 0.0247, 0.2245, 0.9971], ["Si", 0.2321, 0.0148, 0.0056], ["Si", 0.9947, 0.7807, 0.9982], ["Si", 0.264, 0.4795, 0.0042], ["Si", 0.4869, 0.284, 0.9953], ["Si", 0.7717, 0.9703, 0.9985], ["Si", 0.5371, 0.7204, 0.999], ["Si", 0.7439, 0.5129, 0.0023], ["O", 0.0375, 0.0256, 0.4926], ["Zr", 0.3627, 0.3612, 0.7176], ["O", 0.1526, 0.7599, 0.835], ["O", 0.9153, 0.8035, 0.8212], ["O", 0.9884, 0.2768, 0.9488], ["O", 0.6532, 0.851, 0.8701], ["Y", 0.286, 0.013, 0.7143], ["O", 0.3054, 0.4797, 0.7654], ["O", 0.009, 0.2442, 0.8127], ["O", 0.6974, 0.0123, 0.9555], ["Y", 0.8223, 0.5568, 0.8143], ["Y", 0.0062, 0.8964, 0.6695], ["O", 0.0741, 0.7494, 0.9542], ["O", 0.3003, 0.2124, 0.6741], ["O", 0.5325, 0.4224, 0.7498], ["Y", 0.2846, 0.7315, 0.9448], ["Y", 0.0115, 0.804, 0.8828], ["O", 0.6281, 0.1115, 0.4636], ["Y", 0.9213, 0.4671, 0.6453], ["O", 0.4215, 0.6808, 0.5918], ["Zr", 0.3331, 0.3323, 0.5393], ["O", 0.4646, 0.1879, 0.5441], ["O", 0.5892, 0.3107, 0.8424], ["O", 0.2574, 0.7655, 0.5033], ["O", 0.7354, 0.5019, 0.68], ["O", 0.9546, 0.4899, 0.4956], ["O", 0.6602, 0.576, 0.5733], ["O", 0.6474, 0.5804, 0.8553], ["O", 0.1696, 0.6758, 0.6022], ["O", 0.9348, 0.2686, 0.683], ["Y", 0.8, 0.4342, 0.5416], ["O", 0.6309, 0.0679, 0.804], ["O", 0.3698, 0.3733, 0.4653], ["O", 0.1027, 0.4006, 0.8803], ["O", 0.8223, 0.3328, 0.6019], ["O", 0.8717, 0.0824, 0.7708], ["O", 0.1592, 0.2925, 0.7417], ["Zr", 0.6567, 0.0214, 0.8917], ["O", 0.2364, 0.1889, 0.9063], ["Y", 0.3079, 0.0421, 0.5305], ["Y", 0.8065, 0.7307, 0.5966], ["O", 0.3586, 0.5121, 0.6714], ["O", 0.6897, 0.7158, 0.4911], ["O", 0.1728, 0.9361, 0.567], ["Y", 0.7791, 0.2238, 0.8166], ["O", 0.544, 0.2821, 0.9468], ["Zr", 0.289, 0.0164, 0.8982], ["O", 0.5303, 0.338, 0.67], ["O", 0.4678, 0.0229, 0.679], ["O", 0.8308, 0.3813, 0.8699], ["Y", 0.5478, 0.5272, 0.6381], ["Y", 0.147, 0.4038, 0.8018], ["O", 0.2175, 0.5343, 0.9569], ["Y", 0.5901, 0.9069, 0.6382], ["Zr", 0.5674, 0.0535, 0.7353], ["Zr", 0.5253, 0.7113, 0.8772], ["O", 0.9277, 0.8303, 0.7325], ["O", 0.1269, 0.1145, 0.9902], ["Y", 0.0746, 0.6325, 0.5386], ["O", 0.4163, 0.4071, 0.5929], ["Y", 0.4616, 0.4907, 0.8112], ["O", 0.4284, 0.1907, 0.7508], ["O", 0.7918, 0.3827, 0.7714], ["Y", 0.8122, 0.146, 0.629], ["Zr", 0.6785, 0.3602, 0.7175], ["O", 0.4792, 0.0703, 0.8887], ["Y", 0.0321, 0.1734, 0.8816], ["Zr", 0.9467, 0.4555, 0.911], ["Zr", 0.2589, 0.5166, 0.6148], ["Zr", 0.9981, 0.1942, 0.7413], ["Y", 0.7807, 0.9091, 0.7849], ["O", 0.4888, 0.7541, 0.9502], ["O", 0.8195, 0.0633, 0.5575], ["O", 0.3626, 0.373, 0.9867], ["O", 0.7488, 0.6762, 0.764], ["O", 0.954, 0.8045, 0.5566], ["O", 0.2198, 0.8854, 0.6604], ["O", 0.4152, 0.9572, 0.5885], ["O", 0.0835, 0.0635, 0.7059], ["O", 0.2835, 0.9362, 0.9636], ["O", 0.9272, 0.615, 0.8843], ["Y", 0.6332, 0.4137, 0.9003], ["O", 0.4436, 0.7022, 0.8183], ["O", 0.7555, 0.2876, 0.4962], ["O", 0.4419, 0.5359, 0.8954], ["O", 0.1974, 0.8425, 0.7559], ["O", 0.0186, 0.5659, 0.7855], ["O", 0.2133, 0.474, 0.549], ["O", 0.6253, 0.0967, 0.6116], ["O", 0.6908, 0.1762, 0.7092], ["O", 0.6321, 0.7127, 0.6556], ["O", 0.4225, 0.9418, 0.7641], ["O", 0.0025, 0.0605, 0.6177], ["Zr", 0.767, 0.7259, 0.7021], ["O", 0.4697, 0.9616, 0.492], ["Y", 0.2931, 0.3826, 0.9069], ["O", 0.9095, 0.6791, 0.6612], ["Zr", 0.3178, 0.8456, 0.8083], ["O", 0.9188, 0.5616, 0.58], ["O", 0.1133, 0.6255, 0.4619], ["O", 0.8663, 0.8742, 0.4639], ["O", 0.3478, 0.8207, 0.8851], ["O", 0.0975, 0.9857, 0.8926], ["Y", 0.6226, 0.0473, 0.541], ["Y", 0.4428, 0.1719, 0.8232], ["Y", 0.4488, 0.1943, 0.6239], ["O", 0.7912, 0.4594, 0.9554], ["O", 0.6718, 0.8982, 0.7227], ["O", 0.2512, 0.2091, 0.5816], ["O", 0.2377, 0.2082, 0.4923], ["O", 0.2916, 0.0208, 0.832], ["O", 0.6365, 0.8392, 0.5677], ["Y", 0.1257, 0.2141, 0.642], ["O", 0.8076, 0.9012, 0.6446], ["O", 0.6352, 0.611, 0.9885], ["Zr", 0.0476, 0.746, 0.7782], ["O", 0.8817, 0.8732, 0.9826], ["Zr", 0.5504, 0.6875, 0.5399], ["Zr", 0.9826, 0.9822, 0.5545], ["Zr", 0.282, 0.8308, 0.6032], ["O", 0.4996, 0.5404, 0.4989], ["O", 0.8178, 0.1019, 0.8743], ["O", 0.3314, 0.3467, 0.8379], ["O", 0.1198, 0.4172, 0.6381]]}, "structure_after_r2scan": {"lattice_angstrom": [[10.88, 0.0, 0.0], [0.0, 10.88, 0.0], [0.0, 0.0, 30.496]], "sites_fractional": [["Si", 0.9743, 0.9751, 0.4468], ["Si", 0.2721, 0.263, 0.4432], ["Si", 0.015, 0.5266, 0.4466], ["Si", 0.2264, 0.7407, 0.4491], ["Si", 0.5229, 0.0137, 0.4423], ["Si", 0.7225, 0.2304, 0.4472], ["Si", 0.4666, 0.4842, 0.449], ["Si", 0.7614, 0.7703, 0.4477], ["Si", 0.1226, 0.3763, 0.4043], ["Si", 0.3788, 0.1242, 0.3994], ["Si", 0.119, 0.8743, 0.4018], ["Si", 0.3662, 0.6273, 0.4039], ["Si", 0.6162, 0.3767, 0.4046], ["Si", 0.8722, 0.1266, 0.4043], ["Si", 0.6273, 0.8725, 0.3993], ["Si", 0.8714, 0.6286, 0.4025], ["Si", 0.9989, 0.2495, 0.3586], ["Si", 0.2476, 0.9981, 0.3573], ["Si", 0.998, 0.7487, 0.3563], ["Si", 0.2478, 0.4995, 0.3574], ["Si", 0.5015, 0.2525, 0.3559], ["Si", 0.7519, 0.0019, 0.3565], ["Si", 0.4968, 0.7468, 0.3576], ["Si", 0.7471, 0.4985, 0.3587], ["Si", 0.125, 0.125, 0.3122], ["Si", 0.375, 0.375, 0.3122], ["Si", 0.125, 0.625, 0.3122], ["Si", 0.375, 0.875, 0.3122], ["Si", 0.625, 0.125, 0.3122], ["Si", 0.875, 0.375, 0.3122], ["Si", 0.625, 0.625, 0.3122], ["Si", 0.875, 0.875, 0.3122], ["Si", 0.0, 0.0, 0.2676], ["Si", 0.25, 0.25, 0.2676], ["Si", 0.0, 0.5, 0.2676], ["Si", 0.25, 0.75, 0.2676], ["Si", 0.5, 0.0, 0.2676], ["Si", 0.75, 0.25, 0.2676], ["Si", 0.5, 0.5, 0.2676], ["Si", 0.75, 0.75, 0.2676], ["Si", 0.125, 0.375, 0.223], ["Si", 0.375, 0.125, 0.223], ["Si", 0.125, 0.875, 0.223], ["Si", 0.375, 0.625, 0.223], ["Si", 0.625, 0.375, 0.223], ["Si", 0.875, 0.125, 0.223], ["Si", 0.625, 0.875, 0.223], ["Si", 0.875, 0.625, 0.223], ["Si", 0.0, 0.25, 0.1784], ["Si", 0.25, 0.0, 0.1784], ["Si", 0.0, 0.75, 0.1784], ["Si", 0.25, 0.5, 0.1784], ["Si", 0.5, 0.25, 0.1784], ["Si", 0.75, 0.0, 0.1784], ["Si", 0.5, 0.75, 0.1784], ["Si", 0.75, 0.5, 0.1784], ["Si", 0.125, 0.125, 0.1338], ["Si", 0.375, 0.375, 0.1338], ["Si", 0.125, 0.625, 0.1338], ["Si", 0.375, 0.875, 0.1338], ["Si", 0.625, 0.125, 0.1338], ["Si", 0.875, 0.375, 0.1338], ["Si", 0.625, 0.625, 0.1338], ["Si", 0.875, 0.875, 0.1338], ["Si", 0.9952, 0.0048, 0.0902], ["Si", 0.2553, 0.2469, 0.0882], ["Si", 0.0013, 0.4994, 0.0883], ["Si", 0.2514, 0.7492, 0.0892], ["Si", 0.5024, 0.9984, 0.0869], ["Si", 0.7504, 0.2479, 0.0877], ["Si", 0.5017, 0.4996, 0.0895], ["Si", 0.7557, 0.7449, 0.089], ["Si", 0.1231, 0.3696, 0.0447], ["Si", 0.3857, 0.1294, 0.0401], ["Si", 0.1238, 0.8798, 0.0488], ["Si", 0.3789, 0.6268, 0.0436], ["Si", 0.6271, 0.3767, 0.0442], ["Si", 0.8742, 0.1245, 0.0409], ["Si", 0.6305, 0.8666, 0.0442], ["Si", 0.8871, 0.6291, 0.0414], ["Si", 0.0254, 0.225, 0.9971], ["Si", 0.2308, 0.017, 0.0048], ["Si", 0.9931, 0.7838, 0.9984], ["Si", 0.2643, 0.4811, 0.0034], ["Si", 0.4859, 0.2854, 0.9947], ["Si", 0.7715, 0.9702, 0.9998], ["Si", 0.5366, 0.7187, 0.9982], ["Si", 0.7431, 0.5143, 0.0016], ["O", 0.0412, 0.0178, 0.4921], ["Zr", 0.3718, 0.35, 0.7146], ["O", 0.1443, 0.768, 0.8359], ["O", 0.9018, 0.7846, 0.8223], ["O", 0.9889, 0.2781, 0.9487], ["O", 0.6499, 0.8508, 0.8706], ["Y", 0.278, 0.0115, 0.7156], ["O", 0.3156, 0.4674, 0.7628], ["O", 0.0115, 0.2425, 0.8147], ["O", 0.6946, 0.0141, 0.9573], ["Y", 0.8311, 0.5752, 0.8214], ["Y", 0.9993, 0.8999, 0.6713], ["O", 0.0723, 0.755, 0.9539], ["O", 0.2968, 0.205, 0.6744], ["O", 0.5445, 0.3953, 0.7503], ["Y", 0.28, 0.7353, 0.9452], ["Y", 0.0036, 0.8112, 0.884], ["O", 0.6302, 0.112, 0.4607], ["Y", 0.9181, 0.4578, 0.6441], ["O", 0.4211, 0.6757, 0.5908], ["Zr", 0.3211, 0.314, 0.5401], ["O", 0.4563, 0.176, 0.5429], ["O", 0.5956, 0.3129, 0.8421], ["O", 0.2697, 0.8026, 0.4943], ["O", 0.729, 0.4809, 0.6755], ["O", 0.9563, 0.4943, 0.4942], ["O", 0.6597, 0.5698, 0.5719], ["O", 0.6514, 0.5847, 0.8566], ["O", 0.171, 0.6696, 0.602], ["O", 0.9257, 0.2618, 0.6778], ["Y", 0.8, 0.4312, 0.54], ["O", 0.6293, 0.0711, 0.8006], ["O", 0.368, 0.3712, 0.4643], ["O", 0.1055, 0.401, 0.88], ["O", 0.8209, 0.3251, 0.5983], ["O", 0.8764, 0.0753, 0.7747], ["O", 0.141, 0.2956, 0.7396], ["Zr", 0.6556, 0.0191, 0.894], ["O", 0.241, 0.1894, 0.9044], ["Y", 0.3021, 0.0143, 0.5238], ["Y", 0.804, 0.7239, 0.5983], ["O", 0.362, 0.5029, 0.67], ["O", 0.6899, 0.717, 0.4898], ["O", 0.1694, 0.9208, 0.5663], ["Y", 0.7809, 0.2233, 0.8184], ["O", 0.5411, 0.2828, 0.9456], ["Zr", 0.2915, 0.0162, 0.8969], ["O", 0.5258, 0.3235, 0.6685], ["O", 0.4602, 0.0086, 0.6775], ["O", 0.8348, 0.3901, 0.868], ["Y", 0.5481, 0.5162, 0.6362], ["Y", 0.1505, 0.3998, 0.8004], ["O", 0.2179, 0.5365, 0.9561], ["Y", 0.5885, 0.8982, 0.6366], ["Zr", 0.5608, 0.0404, 0.734], ["Zr", 0.5219, 0.7085, 0.8779], ["O", 0.9206, 0.8232, 0.7344], ["O", 0.1263, 0.1152, 0.9875], ["Y", 0.0688, 0.627, 0.5405], ["O", 0.4124, 0.3958, 0.5915], ["Y", 0.4702, 0.4863, 0.8084], ["O", 0.42, 0.1748, 0.7498], ["O", 0.8206, 0.3307, 0.7594], ["Y", 0.807, 0.1385, 0.6268], ["Zr", 0.6834, 0.3363, 0.7127], ["O", 0.4805, 0.071, 0.8873], ["Y", 0.0377, 0.1753, 0.8819], ["Zr", 0.9513, 0.4543, 0.9121], ["Zr", 0.2588, 0.5083, 0.6137], ["Zr", 0.9797, 0.2044, 0.7421], ["Y", 0.7794, 0.9123, 0.7868], ["O", 0.4854, 0.7548, 0.9497], ["O", 0.8166, 0.056, 0.5548], ["O", 0.3612, 0.3736, 0.9855], ["O", 0.7452, 0.6439, 0.7625], ["O", 0.9484, 0.7985, 0.5567], ["O", 0.2101, 0.8875, 0.661], ["O", 0.4111, 0.9483, 0.5857], ["O", 0.073, 0.066, 0.7058], ["O", 0.2833, 0.9393, 0.9624], ["O", 0.9329, 0.6182, 0.8883], ["Y", 0.6347, 0.4173, 0.9011], ["O", 0.4404, 0.6956, 0.8185], ["O", 0.7576, 0.2899, 0.4932], ["O", 0.448, 0.5316, 0.895], ["O", 0.1938, 0.8377, 0.756], ["O", 0.0237, 0.5645, 0.7873], ["O", 0.2087, 0.4667, 0.5486], ["O", 0.6192, 0.0874, 0.6092], ["O", 0.6858, 0.1519, 0.7012], ["O", 0.633, 0.704, 0.6555], ["O", 0.4203, 0.9273, 0.7624], ["O", 0.9986, 0.0542, 0.6166], ["Zr", 0.7628, 0.7175, 0.7044], ["O", 0.4776, 0.9573, 0.489], ["Y", 0.2971, 0.3833, 0.9062], ["O", 0.9022, 0.67, 0.6624], ["Zr", 0.3165, 0.8417, 0.8084], ["O", 0.9171, 0.5565, 0.5799], ["O", 0.1193, 0.6336, 0.4633], ["O", 0.866, 0.8753, 0.4617], ["O", 0.3458, 0.8193, 0.8842], ["O", 0.1007, 0.9872, 0.891], ["Y", 0.6184, 0.0401, 0.5394], ["Y", 0.4468, 0.1732, 0.8225], ["Y", 0.4399, 0.1774, 0.6217], ["O", 0.7922, 0.4578, 0.9551], ["O", 0.6693, 0.8856, 0.726], ["O", 0.2405, 0.1985, 0.5823], ["O", 0.2383, 0.1957, 0.4894], ["O", 0.2967, 0.0193, 0.8303], ["O", 0.6368, 0.8334, 0.5675], ["Y", 0.1173, 0.2082, 0.6446], ["O", 0.8036, 0.899, 0.6443], ["O", 0.6358, 0.6113, 0.9851], ["Zr", 0.0459, 0.7439, 0.7789], ["O", 0.881, 0.8759, 0.9813], ["Zr", 0.5504, 0.6837, 0.5392], ["Zr", 0.98, 0.9758, 0.554], ["Zr", 0.2789, 0.8268, 0.6053], ["O", 0.4988, 0.5463, 0.4957], ["O", 0.8167, 0.0936, 0.8741], ["O", 0.3368, 0.3472, 0.837], ["O", 0.1179, 0.4118, 0.637]]}, "definitions": "The barrier for holes is the channel's valence edge less the insulator's, and that for electrons is the insulator's conduction edge less the channel's. By our own rule, the glass's valence edge passes over one filled level for every 20 anions, which in oxides usually puts it 0.2 to 0.7 eV under the highest, and with nitrogen can put it further. Its conduction edge passes over up to as many empty levels that are spread over fewer than ten atoms.", "run_times": ["r²SCAN and HSE06 on the channel's crystal in our DFT code (8 atoms): 26 s on 16 vCPUs (Intel Xeon).", "melt, quench and vibrations of the glass with PET-MAD, 6 runs (100 atoms): 1,414 to 1,990 s each on 4 vCPUs (AMD EPYC).", "r²SCAN relaxation of the glass in our DFT code, 6 runs (100 atoms): 198 to 527 s each on 16 vCPUs (AMD EPYC, Intel Xeon).", "levels of the glass in our DFT code, once with HSE06 and twice with dielectric-dependent PBE0, 6 runs (100 atoms): 188 to 588 s each on 16 vCPUs (AMD EPYC, Intel Xeon).", "melt and quench of the insulator on the channel with PET-MAD, 10 runs (212 atoms): 784 to 1,228 s each on 16 vCPUs (AMD EPYC, Intel Xeon).", "r²SCAN relaxation of the stack in our DFT code, 10 runs (212 atoms): 115 to 446 s each on 16 vCPUs (AMD EPYC, Intel Xeon)."]}